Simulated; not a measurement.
{"series": "HfI4* → HfI3* + I*, on the clean faces of conductors", "what_changes": "the face", "about": "These values are gathered from the members' own records, and the series may have further members that aren't given here. A pair of members is compared in the methods that have both. The methods disagree on it if two put it in opposite orders, each by more than any stated margin, and it's otherwise too close to tell if one is within that margin. Signs are counted likewise. A percentage is null where the mean size is within the margin. Agreement between methods doesn't show that they're right.", "quantities": [{"quantity": "the reaction's energy, in eV", "methods_and_checks": ["Plane-wave PAW DFT. rev-vdW-DF2 made the structures and vibrations, from starts that learned potentials proposed, and r²SCAN+rVV10, optB88-vdW and RPBE are single points on those structures. optB88-vdW is close kin to rev-vdW-DF2, so their agreement shows little, and RPBE has no dispersion, so it binds large fragments too weakly. A star marks what is adsorbed. Each fragment is alone in its cell on a clean face, where a film that grows is crowded and rough. Energies are electronic, with no zero-point energy unless they say so. Against 9 binding energies of H, O and small molecules on Ru, Rh and Ir, derived from measurements, the mean absolute error was 0.33 eV (29% of the mean size) in rev-vdW-DF2, 0.49 (43%) in r²SCAN+rVV10, 0.33 (29%) in optB88-vdW and 0.29 (25%) in RPBE. In rev-vdW-DF2, all of them were too strong. RPBE's error is mostly that of NH₃ and two alkanes, which it binds too weakly or not at all. In rev-vdW-DF2, 7 differences between them of over 0.2 eV (0.61 on average) were 25% off, and 100% had the right sign. So rev-vdW-DF2 missed our pass mark (0.2 eV and 25%, with differences under 50% off and 85% right in sign). Trends between faces are barely tested. No measured case had a halogen, a precursor or a large ligand, or was on Mo or a compound. In all 26 whole reactions that were checked against tabulated enthalpies (of metal halides, carbonyls and RuO₄), all four methods put the way from the gaseous precursor to the film too far uphill, by a mean 1.6 to 1.9 eV a molecule (47% to 57% of the mean size). Their spread doesn't show this error, and how it's shared among the steps is unknown."], "members": [{"member": "HfN(100)", "rev-vdW-DF2": 0.51, "r²SCAN+rVV10": 0.3, "optB88-vdW": 0.45, "RPBE": 0.16}, {"member": "HfSi(210)", "rev-vdW-DF2": 0.05, "r²SCAN+rVV10": 0.03, "optB88-vdW": 0.04, "RPBE": -0.16}], "agreement": {"margin": 0.05, "all methods but RPBE": {"on_each_member's_sign": {"agree": 1, "disagree": 0, "too_close_to_tell": 1}, "on_each_pair's_order": {"agree": 1, "disagree": 0}}, "all methods": {"on_each_member's_sign": {"agree": 1, "disagree": 0, "too_close_to_tell": 1}, "on_each_pair's_order": {"agree": 1, "disagree": 0}}, "r²SCAN+rVV10 against rev-vdW-DF2": {"on_each_member's_sign": {"agree": 1, "disagree": 0, "too_close_to_tell": 1}, "on_each_pair's_order": {"agree": 1, "disagree": 0}, "mean_difference": -0.115, "mean_absolute_difference_as_percent_of_the_mean_size": 41.1, "mean_absolute_difference_in_changes_between_members_as_percent_of_their_mean_size": 41.3}, "optB88-vdW against rev-vdW-DF2": {"on_each_member's_sign": {"agree": 1, "disagree": 0, "too_close_to_tell": 1}, "on_each_pair's_order": {"agree": 1, "disagree": 0}, "mean_difference": -0.035, "mean_absolute_difference_as_percent_of_the_mean_size": 12.5, "mean_absolute_difference_in_changes_between_members_as_percent_of_their_mean_size": 10.9}, "RPBE against rev-vdW-DF2": {"on_each_member's_sign": {"agree": 1, "disagree": 0, "too_close_to_tell": 1}, "on_each_pair's_order": {"agree": 1, "disagree": 0}, "mean_difference": -0.28, "mean_absolute_difference_as_percent_of_the_mean_size": 100.0, "mean_absolute_difference_in_changes_between_members_as_percent_of_their_mean_size": 30.4}}}, {"quantity": "the barrier, as the rise from the reactants to the highest of them, the top and the products, in eV", "methods_and_checks": ["Plane-wave PAW DFT. rev-vdW-DF2 made the structures and vibrations, from starts that learned potentials proposed, and r²SCAN+rVV10, optB88-vdW and RPBE are single points on those structures. optB88-vdW is close kin to rev-vdW-DF2, so their agreement shows little, and RPBE has no dispersion, so it binds large fragments too weakly. A star marks what is adsorbed. Each fragment is alone in its cell on a clean face, where a film that grows is crowded and rough. Energies are electronic, with no zero-point energy unless they say so. Against 15 barriers of small molecules on Ru, Rh, Ir and NiAl, derived from measurements (three are those of functionals that match molecular beams, one of them RPBE), the mean absolute error was 0.41 eV (46% of the mean size) in rev-vdW-DF2, 0.50 (55%) in r²SCAN+rVV10, 0.35 (39%) in optB88-vdW and 0.16 (18%) in RPBE. On average rev-vdW-DF2 put the 7 from the gas 0.56 eV (77%) too low, the 5 splittings on the surface 0.29 eV (31%) too low and the 3 recombinations 0.28 eV (22%) too high. In rev-vdW-DF2, 29 differences between them of over 0.2 eV (0.87 on average) were 58% off, and 86% had the right sign. So rev-vdW-DF2 missed our pass mark (0.2 eV and 25%, with differences under 50% off and 85% right in sign). RPBE met it. Trends between faces are barely tested. No measured case had a halogen, a precursor or a large ligand, or was on Mo or a silicide. In all 26 whole reactions that were checked against tabulated enthalpies (of metal halides, carbonyls and RuO₄), all four methods put the way from the gaseous precursor to the film too far uphill, by a mean 1.6 to 1.9 eV a molecule (47% to 57% of the mean size). Their spread doesn't show this error, and how it's shared among the steps is unknown."], "members": [{"member": "HfN(100)", "rev-vdW-DF2": 0.72, "r²SCAN+rVV10": 0.59, "optB88-vdW": 0.67, "RPBE": 0.63}, {"member": "HfSi(210)", "rev-vdW-DF2": 0.17, "r²SCAN+rVV10": 0.18, "optB88-vdW": 0.19, "RPBE": 0.22}], "agreement": {"margin": 0.05, "all methods but RPBE": {"on_each_member's_sign": {"agree": 2, "disagree": 0}, "on_each_pair's_order": {"agree": 1, "disagree": 0}}, "all methods": {"on_each_member's_sign": {"agree": 2, "disagree": 0}, "on_each_pair's_order": {"agree": 1, "disagree": 0}}, "r²SCAN+rVV10 against rev-vdW-DF2": {"on_each_member's_sign": {"agree": 2, "disagree": 0}, "on_each_pair's_order": {"agree": 1, "disagree": 0}, "mean_difference": -0.06, "mean_absolute_difference_as_percent_of_the_mean_size": 15.7, "mean_absolute_difference_in_changes_between_members_as_percent_of_their_mean_size": 25.5}, "optB88-vdW against rev-vdW-DF2": {"on_each_member's_sign": {"agree": 2, "disagree": 0}, "on_each_pair's_order": {"agree": 1, "disagree": 0}, "mean_difference": -0.015, "mean_absolute_difference_as_percent_of_the_mean_size": 7.9, "mean_absolute_difference_in_changes_between_members_as_percent_of_their_mean_size": 12.7}, "RPBE against rev-vdW-DF2": {"on_each_member's_sign": {"agree": 2, "disagree": 0}, "on_each_pair's_order": {"agree": 1, "disagree": 0}, "mean_difference": -0.02, "mean_absolute_difference_as_percent_of_the_mean_size": 15.7, "mean_absolute_difference_in_changes_between_members_as_percent_of_their_mean_size": 25.5}}}]}